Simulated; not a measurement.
{"formula": "TiWO4", "space_group": "Cmmm", "property": "Bader charges", "method": {"name": "r²SCAN+U (U = 1.4 eV on Ti and 3 eV on W), with Bader's analysis of the density", "program": "our DFT code", "known_error": "In our tests on over 100 crystals, our DFT code's and VASP's mean charges of an element differed by 0.01 e in the median, and by about 0.3 e at most, in perchlorates, where our DFT code's match a calculation with all the electrons."}, "notes": ["A Bader charge is not an oxidation state: in a salt it's usually smaller, and in an alloy it also counts how the atoms share the space.", "Our own script averages the atoms' charges, and gives any maximum of the density on a bond between two like atoms of a non-metal or metalloid to those atoms.", "The values leave out spin–orbit coupling.", "The remaining notes are on the crystal's structure and ground state.", "The gap in r²SCAN+U may be too narrow, but a U on Mo or W can also open a gap in a crystal that is really a metal.", "The magnetic orders were compared without spin–orbit coupling, which is strong on W, and can change which is lowest.", "r²SCAN+U can choose the wrong magnetic order, or give one to a crystal that really has none."], "caution": "The crystal's structure or ground state is in some doubt; see the notes after the results.", "values": {"mean_charges_e": {"Ti": 2.41, "W": 2.56, "O": -1.24}, "mean_basin_volumes_Å3": {"Ti": 6.9, "W": 10.8, "O": 12.2}}, "structure": {"cell": {"a": 6.565, "b": 6.678, "c": 3.023}, "sites": [["Ti", "2a", 0, 0, 0], ["W", "2c", 0.5, 0, 0.5], ["O", "4h", 0.195, 0, 0.5], ["O", "4i", 0, 0.2913, 0]], "relaxed_in": "r²SCAN+U (U = 1.4 eV on Ti and 3 eV on W)", "starting_structure": "a calculated one from the Alexandria database"}, "ground_state": {"method": "r²SCAN+U", "program": "our DFT code", "energy_above_hull_meV_per_atom": 19, "magnetic_order": "antiferromagnetic"}, "notes_on_the_results": {"notes": ["The remaining notes are on the crystal's structure and ground state.", "Another structure of this formula, one from the Materials Project in space group P2/m, lies 6 meV per atom below the crystal.", "In rougher runs, whose k-points may differ, another magnetic order has nearly the lowest one's energy, and a gap in r²SCAN+U that is about 0.4 eV narrower.", "Against the structure on which the magnetic orders were first compared, the lowest one's relaxation strains the crystal by up to 2.9% and shifts atoms by up to 0.04 Å.", "A U works against bonds between atoms of Mo or W, and favours moments in their place: in our tests with r²SCAN, it removed the pairs of MoO₂'s measured structure, and took the real La₂Mo₂O₇ from 9 to 67 meV per atom above the hull. Here such atoms have moments and lie near enough to bond, so those moments, the structure and any gap may be false, and the crystal may seem more stable than it is."]}, "run_times": {"this_property": ["Our DFT code, r²SCAN+U single point with Bader charges (24 atoms, 192 k-points, spin-polarised): 36 s on 16 vCPUs (AMD EPYC)."]}}